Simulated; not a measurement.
{"series": "Crystals in Cmcm with 2+4 Ge, 2+4 Lu and 4 X in the primitive cell: Hall coefficients", "what_changes": "the element X, and at times its site or the structure's type", "about": "These values are gathered from the members' own records, and the series may have further members that aren't given here. A pair of members is compared in the methods that have both. The methods disagree on it if two put it in opposite orders, each by more than any stated margin, and it's otherwise too close to tell if one is within that margin. Signs are counted likewise. A percentage is null where the mean size is within the margin. Agreement between methods doesn't show that they're right.", "quantities": [{"quantity": "the mean weak-field Hall coefficient at 295 K, for equal mean free paths, in 1e-10 m³/C", "methods_and_checks": ["Plane-wave PAW DFT, on perfect crystals at zero pressure, some of which may really be disordered, or stable only at another pressure or temperature. The main method is r²SCAN. Every method takes the main one's 0 K lattice. The transport is semiclassical, and the scattering isn't calculated: all states are assumed to have equal paths. The mean is a third of the Hall tensor's trace, and is negative for electrons. Our Hall coefficients missed their lab check, which was fixed beforehand for equal paths. In 15 nonmagnetic compounds at room temperature, two of them silicides and none an aluminide, the main method's differed from the measured ones by a median 59%, with one sign wrong, and 5 of 14 elements' signs were wrong too. For equal times the compounds' differed by 57%, with no sign wrong. With the phonons' own scattering they differed by 39%, with no sign wrong, in the 14 that gave a value. Most of the measurements are of films or were read off figures, and three doubtful ones were left out. Other studies of three of our worst misses, which we looked for only afterwards, differ from those used by up to tenfold and lie nearer to ours, so these figures may overstate our errors up to twofold."], "members": [{"member": "Lu3Ni2Ge3 (Cmcm)", "note": "In HSE06 the program warned of a possible lower state, with a gap or unpaired spins, though true metals can get that warning too. None was searched for. In r²SCAN its ρλ differs 2.1-fold between directions, so a polycrystal's Hall coefficient can lie far from this mean.", "r²SCAN": 5.01, "PBEsol": 4.53, "LAK": 5.24, "HSE06": 5.36, "r²SCAN with spin–orbit coupling": 4.96}, {"member": "Lu3Ru2Ge3 (Cmcm)", "note": "In HSE06 the program warned of a possible lower state, with a gap or unpaired spins, though true metals can get that warning too. None was searched for. In r²SCAN its ρλ differs 2.7-fold between directions, so a polycrystal's Hall coefficient can lie far from this mean.", "r²SCAN": 6.75, "PBEsol": 7.03, "LAK": 6.35, "HSE06": 5.27, "r²SCAN with spin–orbit coupling": 6.71}, {"member": "Lu3Ir2Ge3 (Cmcm)", "note": "In HSE06 the program warned of a possible lower state, with a gap or unpaired spins, though true metals can get that warning too. None was searched for. The mean Hall coefficient's sign depends on the scattering: r²SCAN's for equal paths is the opposite of that for equal times, and so may be wrong. In r²SCAN its bands' parts of the mean Hall coefficient for equal paths nearly cancel, so unequal scattering could change even its sign. In r²SCAN its ρλ differs 2.1-fold between directions, so a polycrystal's Hall coefficient can lie far from this mean.", "r²SCAN": -1.71, "PBEsol": -1.92, "LAK": -1.6, "HSE06": -1.63, "r²SCAN with spin–orbit coupling": -0.661}], "agreement": {"margin": 0.05, "all methods": {"on_each_member's_sign": {"agree": 3, "disagree": 0}, "on_each_pair's_order": {"agree": 2, "disagree": 1}}, "PBEsol against r²SCAN": {"on_each_member's_sign": {"agree": 3, "disagree": 0}, "on_each_pair's_order": {"agree": 3, "disagree": 0}, "mean_difference": -0.137, "mean_absolute_difference_as_percent_of_the_mean_size": 7.2, "mean_absolute_difference_in_changes_between_members_as_percent_of_their_mean_size": 9.0}, "LAK against r²SCAN": {"on_each_member's_sign": {"agree": 3, "disagree": 0}, "on_each_pair's_order": {"agree": 3, "disagree": 0}, "mean_difference": -0.02, "mean_absolute_difference_as_percent_of_the_mean_size": 5.5, "mean_absolute_difference_in_changes_between_members_as_percent_of_their_mean_size": 7.4}, "HSE06 against r²SCAN": {"on_each_member's_sign": {"agree": 3, "disagree": 0}, "on_each_pair's_order": {"agree": 2, "disagree": 1}, "mean_difference": -0.35, "mean_absolute_difference_as_percent_of_the_mean_size": 14.2, "mean_absolute_difference_in_changes_between_members_as_percent_of_their_mean_size": 21.6}, "r²SCAN with spin–orbit coupling against r²SCAN": {"on_each_member's_sign": {"agree": 3, "disagree": 0}, "on_each_pair's_order": {"agree": 3, "disagree": 0}, "mean_difference": 0.32, "mean_absolute_difference_as_percent_of_the_mean_size": 8.5, "mean_absolute_difference_in_changes_between_members_as_percent_of_their_mean_size": 13.0}}}, {"quantity": "the mean weak-field Hall coefficient at 295 K, for equal relaxation times, in 1e-10 m³/C", "methods_and_checks": ["Plane-wave PAW DFT, on perfect crystals at zero pressure, some of which may really be disordered, or stable only at another pressure or temperature. The main method is r²SCAN. Every method takes the main one's 0 K lattice. The transport is semiclassical, and the scattering isn't calculated: all states are assumed to have equal times. The mean is a third of the Hall tensor's trace, and is negative for electrons. Our Hall coefficients missed their lab check, which was fixed beforehand for equal paths. In 15 nonmagnetic compounds at room temperature, two of them silicides and none an aluminide, the main method's differed from the measured ones by a median 59%, with one sign wrong, and 5 of 14 elements' signs were wrong too. For equal times the compounds' differed by 57%, with no sign wrong. With the phonons' own scattering they differed by 39%, with no sign wrong, in the 14 that gave a value. Most of the measurements are of films or were read off figures, and three doubtful ones were left out. Other studies of three of our worst misses, which we looked for only afterwards, differ from those used by up to tenfold and lie nearer to ours, so these figures may overstate our errors up to twofold."], "members": [{"member": "Lu3Ni2Ge3 (Cmcm)", "note": "In HSE06 the program warned of a possible lower state, with a gap or unpaired spins, though true metals can get that warning too. None was searched for. In r²SCAN its ρλ differs 2.1-fold between directions, so a polycrystal's Hall coefficient can lie far from this mean.", "r²SCAN": 3.91, "PBEsol": 4.64, "LAK": 3.94, "HSE06": 3.91, "r²SCAN with spin–orbit coupling": 3.95}, {"member": "Lu3Ru2Ge3 (Cmcm)", "note": "In HSE06 the program warned of a possible lower state, with a gap or unpaired spins, though true metals can get that warning too. None was searched for. In r²SCAN its ρλ differs 2.7-fold between directions, so a polycrystal's Hall coefficient can lie far from this mean.", "r²SCAN": 10.2, "PBEsol": 10.3, "LAK": 9.76, "HSE06": 9.0, "r²SCAN with spin–orbit coupling": 10.8}, {"member": "Lu3Ir2Ge3 (Cmcm)", "note": "In HSE06 the program warned of a possible lower state, with a gap or unpaired spins, though true metals can get that warning too. None was searched for. The mean Hall coefficient's sign depends on the scattering: r²SCAN's for equal paths is the opposite of that for equal times, and so may be wrong. In r²SCAN its bands' parts of the mean Hall coefficient for equal paths nearly cancel, so unequal scattering could change even its sign. In r²SCAN its ρλ differs 2.1-fold between directions, so a polycrystal's Hall coefficient can lie far from this mean.", "r²SCAN": 1.8, "PBEsol": 0.965, "LAK": 2.17, "HSE06": 2.62, "r²SCAN with spin–orbit coupling": 2.33}], "agreement": {"margin": 0.05, "all methods": {"on_each_member's_sign": {"agree": 3, "disagree": 0}, "on_each_pair's_order": {"agree": 3, "disagree": 0}}, "PBEsol against r²SCAN": {"on_each_member's_sign": {"agree": 3, "disagree": 0}, "on_each_pair's_order": {"agree": 3, "disagree": 0}, "mean_difference": -0.00167, "mean_absolute_difference_as_percent_of_the_mean_size": 10.5, "mean_absolute_difference_in_changes_between_members_as_percent_of_their_mean_size": 18.6}, "LAK against r²SCAN": {"on_each_member's_sign": {"agree": 3, "disagree": 0}, "on_each_pair's_order": {"agree": 3, "disagree": 0}, "mean_difference": -0.0133, "mean_absolute_difference_as_percent_of_the_mean_size": 5.3, "mean_absolute_difference_in_changes_between_members_as_percent_of_their_mean_size": 9.6}, "HSE06 against r²SCAN": {"on_each_member's_sign": {"agree": 3, "disagree": 0}, "on_each_pair's_order": {"agree": 3, "disagree": 0}, "mean_difference": -0.127, "mean_absolute_difference_as_percent_of_the_mean_size": 12.7, "mean_absolute_difference_in_changes_between_members_as_percent_of_their_mean_size": 24.0}, "r²SCAN with spin–orbit coupling against r²SCAN": {"on_each_member's_sign": {"agree": 3, "disagree": 0}, "on_each_pair's_order": {"agree": 3, "disagree": 0}, "mean_difference": 0.39, "mean_absolute_difference_as_percent_of_the_mean_size": 7.4, "mean_absolute_difference_in_changes_between_members_as_percent_of_their_mean_size": 6.7}}}, {"quantity": "the transverse magnetoresistance at 295 K, in 10 T and for a path of 10 nm, in %", "methods_and_checks": ["Plane-wave PAW DFT, on perfect crystals at zero pressure, some of which may really be disordered, or stable only at another pressure or temperature. The main method is r²SCAN. Every method takes the main one's 0 K lattice. The transport is semiclassical, and the scattering isn't calculated: all states are assumed to have equal paths. It's a mean over three axes at right angles, and has no lab check."], "members": [{"member": "Lu3Ni2Ge3 (Cmcm)", "note": "In HSE06 the program warned of a possible lower state, with a gap or unpaired spins, though true metals can get that warning too. None was searched for.", "r²SCAN": 1.2, "PBEsol": 1.2, "LAK": 1.2, "HSE06": 1.0, "r²SCAN with spin–orbit coupling": 2.6}, {"member": "Lu3Ru2Ge3 (Cmcm)", "note": "In HSE06 the program warned of a possible lower state, with a gap or unpaired spins, though true metals can get that warning too. None was searched for.", "r²SCAN": 1.6, "PBEsol": 1.8, "LAK": 1.5, "HSE06": 1.2, "r²SCAN with spin–orbit coupling": 2.0}, {"member": "Lu3Ir2Ge3 (Cmcm)", "note": "In HSE06 the program warned of a possible lower state, with a gap or unpaired spins, though true metals can get that warning too. None was searched for.", "r²SCAN": 1.4, "PBEsol": 1.4, "LAK": 1.4, "HSE06": 1.4, "r²SCAN with spin–orbit coupling": 1.3}], "agreement": {"margin": 0.01, "all methods": {"on_each_member's_sign": {"agree": 3, "disagree": 0}, "on_each_pair's_order": {"agree": 0, "disagree": 3}}, "PBEsol against r²SCAN": {"on_each_member's_sign": {"agree": 3, "disagree": 0}, "on_each_pair's_order": {"agree": 3, "disagree": 0}, "mean_difference": 0.0667, "mean_absolute_difference_as_percent_of_the_mean_size": 4.8, "mean_absolute_difference_in_changes_between_members_as_percent_of_their_mean_size": 50.0}, "LAK against r²SCAN": {"on_each_member's_sign": {"agree": 3, "disagree": 0}, "on_each_pair's_order": {"agree": 3, "disagree": 0}, "mean_difference": -0.0333, "mean_absolute_difference_as_percent_of_the_mean_size": 2.4, "mean_absolute_difference_in_changes_between_members_as_percent_of_their_mean_size": 25.0}, "HSE06 against r²SCAN": {"on_each_member's_sign": {"agree": 3, "disagree": 0}, "on_each_pair's_order": {"agree": 2, "disagree": 1}, "mean_difference": -0.2, "mean_absolute_difference_as_percent_of_the_mean_size": 14.3, "mean_absolute_difference_in_changes_between_members_as_percent_of_their_mean_size": 100.0}, "r²SCAN with spin–orbit coupling against r²SCAN": {"on_each_member's_sign": {"agree": 3, "disagree": 0}, "on_each_pair's_order": {"agree": 1, "disagree": 2}, "mean_difference": 0.567, "mean_absolute_difference_as_percent_of_the_mean_size": 45.2, "mean_absolute_difference_in_changes_between_members_as_percent_of_their_mean_size": 375.0}}}]}